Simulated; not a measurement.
{"fragment": "CH3CHCHC", "formula": "C4H5", "face": "RuAl(110)", "about": "Part of a network of reactions for the thermal atomic layer deposition of RuAl on itself. The slab was cut from the crystal at rev-vdW-DF2's lattice (a = 2.993 Å), and is 6.3 Å thick, with its lowest 50% of atoms held and Al and Ru outermost. In rev-vdW-DF2 its surface energy is 42% above that of the lowest face that was tried, (100), at chemical potentials midway between those of the film's equilibria with its two neighbouring solids. In rev-vdW-DF2's tests of this slab with Cl, CO and an adatom, a finer k-mesh than the energies' moved an energy of adsorption by up to 0.007 eV (0.4%), a wider cell (where the site was the same) by 0.01 eV (0.6%), and more held layers by 0.05 eV (2.7%), where the percentages are of those energies' mean size. The clean slab has no moment in rev-vdW-DF2, but r²SCAN+rVV10 has a magnetic state that is 1 meV an atom lower, which isn't used.", "method": "Plane-wave PAW DFT. rev-vdW-DF2 made the structures and vibrations, from starts that learned potentials proposed, and r²SCAN+rVV10, optB88-vdW and RPBE are single points on those structures. optB88-vdW is close kin to rev-vdW-DF2, so their agreement shows little, and RPBE has no dispersion, so it binds large fragments too weakly. A star marks what is adsorbed. Each fragment is alone in its cell on a clean face, where a film that grows is crowded and rough. Energies are electronic, with no zero-point energy unless they say so. The slab is Al32Ru32, with its lowest 32 atoms held, in a cell of 1.01 nm² by 25 Å, with a dipole correction. Its k-mesh is 2×2 shifted for structures and 3×3 for energies, which are extrapolated from a Gaussian smearing of 0.2 eV. Each energy had a search for lower electronic states. rev-vdW-DF2's also tested for a magnet, and the other methods have spin only where it found one. Free molecules and solids were relaxed in rev-vdW-DF2 too, in cells and meshes of their own, and each method has one cutoff for them and the slab. Atoms count as bonded within 1.22 times the sum of their covalent radii plus 0.1 Å, and hollows of different stacking aren't told apart. Wavenumbers are with the slab held still, so by the reduced mass the stretch of a bond to one of its atoms is too low, by up to about half where that atom is much the lighter.", "search": "The learned potential PET-MAD relaxed 112 starts, which were made by docking it at random sites. It then tried 64 changes to the lowest. Another learned potential relaxed 144 more starts. DFT relaxed 5 of the proposed structures.", "known_errors": ["Against 9 binding energies of H, O and small molecules on Ru, Rh and Ir, derived from measurements, the mean absolute error was 0.33 eV (29% of the mean size) in rev-vdW-DF2, 0.49 (43%) in r²SCAN+rVV10, 0.33 (29%) in optB88-vdW and 0.29 (25%) in RPBE. In rev-vdW-DF2, all of them were too strong. RPBE's error is mostly that of NH₃ and two alkanes, which it binds too weakly or not at all. In rev-vdW-DF2, 7 differences between them of over 0.2 eV (0.61 on average) were 25% off, and 100% had the right sign. So rev-vdW-DF2 missed our pass mark (0.2 eV and 25%, with differences under 50% off and 85% right in sign). Trends between faces are barely tested. No measured case had a halogen, a precursor or a large ligand, or was on Mo or a compound.", "A random 75 early fragments were searched again, about three times as hard and from another seed. In rev-vdW-DF2 that found a state over 0.1 eV lower (3% of a mean formation energy) in 6 of them, by at most 0.8 eV. The larger ones among them had had about 50 to 65 starts on PET-MAD, where later ones have 112."], "first_starts_that_became_something_else_on_PET-MAD": {"cyclo[CCH(CH3)CH]*": 1}, "formation_energy_eV": {"reaction": "4 CH4(g) → CH3CHCHC* + 5.5 H2(g)", "rev-vdW-DF2": 3.11, "r²SCAN+rVV10": 3.42, "optB88-vdW": 3.18, "RPBE": 4.4, "range": "1.29 eV, 37% of their mean size (0.31 eV without RPBE)", "signs": "agree"}, "in_rev-vdW-DF2": {"bonded": "C to 1 Al and 2 Ru; C to 1 Ru (×2)", "bonds_to_the_slab_Å": {"C1–Ru(s)": [1.89, 2.04], "C1–Al(s)": [2.43], "C2–Ru(s)": [2.23], "C4–Ru(s)": [2.34]}, "own_bonds_Å": {"C1–C2": 1.42, "C2–H3": 1.1, "C2–C4": 1.42, "C4–H5": 1.09, "C4–C6": 1.5, "C6–H7": 1.1, "C6–H8": 1.1, "C6–H9": 1.1}, "bader_charge_e": -0.74, "bader_charges_e": {"C1": -0.7, "C2": -0.07, "H3": 0.05, "C4": -0.1, "H5": 0.03, "C6": 0.03, "H7": 0.01, "H8": 0.01, "H9": 0.01}, "work_function_eV": {"clean": 4.91, "with_it": 4.42}, "d_band_centre_of_the_bonded_atoms_when_clean_eV": -0.83, "largest_move_of_a_slab_atom_Å": 0.21, "wavenumbers_cm-1": "56 78 101 176 246 315 332 414 466 624 816 851 916 1000 1075 1182 1192 1285 1356 1405 1417 1443 2906 2951 2987 3001 3024", "poses_and_their_eV_above_it_on_the_structures_mesh": [["C to 1 Al and 2 Ru; C to 1 Ru (×2)", 0.0], ["C to 1 Al and 2 Ru; C to 1 Ru (×2)", 0.19], ["C to 1 Al and 2 Ru", 0.23]], "structure_Å": "C1 0.00 0.00 1.31; C2 0.30 0.99 2.28; H3 -0.52 1.52 2.79; C4 1.63 1.47 2.40; H5 2.43 0.73 2.39; C6 1.93 2.73 3.17; H7 1.07 3.42 3.16; H8 2.80 3.26 2.75; H9 2.18 2.49 4.22; Al(s) 1.74 -1.07 -0.01; Ru(s) -0.90 -1.09 0.07; Ru(s) 0.89 1.45 0.18"}, "run_times": ["a search for a fragment's poses with the learned potential PET-MAD (73 atoms): 348 s on 16 vCPUs (AMD EPYC).", "relaxations with a learned potential, and not DFT (73 atoms): 21 s on one shared H100.", "rev-vdW-DF2 relaxation of a slab, 6 runs (64 to 73 atoms): 22 to 177 s each on 16 vCPUs (AMD EPYC, Intel Xeon).", "rev-vdW-DF2 single point on a slab, with a search for lower electronic states, 3 runs (64 to 73 atoms): 15 to 615 s each on 16 vCPUs (AMD EPYC, Intel Xeon).", "r²SCAN+rVV10 single point on a slab, with a search for lower electronic states, 2 runs (64 to 73 atoms): 105 to 202 s each on 16 vCPUs (Intel Xeon).", "optB88-vdW single point on a slab, with a search for lower electronic states, 2 runs (64 to 73 atoms): 29 to 37 s each on 16 vCPUs (AMD EPYC).", "RPBE single point on a slab, with a search for lower electronic states, 2 runs (64 to 73 atoms): 24 to 29 s each on 16 vCPUs (AMD EPYC).", "rev-vdW-DF2 force constants of an adsorbate by finite differences in the DFT code, 2 runs (73 atoms): 307 to 333 s each on 16 vCPUs (AMD EPYC)."]}